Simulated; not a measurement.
{"guest": "Si", "face": "NiAl(100)", "about": "Si in place of Ni, from the face inwards. That bears on whether it gathers at the face of a growing film of NiAl, or is buried in it. The face was cut from the crystal with a = 2.88 Å, with Al outermost.", "method": "Plane-wave PAW DFT in VASP 6.6.1, with its usual datasets at 450 eV. rev-vdW-DF2 made the structures, from the proposals of the learned potential PET-MAD. RPBE, BEEF-vdW and r²SCAN+rVV10 are single points on those, with all lengths scaled to each one's own lattice. The face is an ideal one, in a small cell with no other defect, and energies are electronic unless they say otherwise. The slab is Al40Ni32, 11.5 Å thick with its lowest 24 atoms held, in a cell of 0.66 nm² by 25 Å. Its k-mesh is 3×3 for structures and 4×4 shifted for energies, which are extrapolated from a Gaussian smearing of 0.2 eV, and have a dipole correction. The slab's runs have no spin, and each state was tested for a magnet from one start in rev-vdW-DF2. Against rev-vdW-DF2's, lengths are +1.3% in RPBE, +0.7% in BEEF-vdW, -0.7% in r²SCAN+rVV10. The guest is counted from solid Si, and the atom that it replaces from ferromagnetic solid Ni, which needn't be in equilibrium with this compound.", "search": "One Ni atom was replaced in each of 2 of its planes. At each site, PET-MAD relaxed 32 starts up to 1.5 Å off the site, and DFT the lowest one or two that stayed within 2.4 Å of it and left the other atoms on theirs. Any structure in which whole planes of the film had slid was set aside, even if lower, since these values are for the unfaulted film. The guest may be lower between the atoms, on top of the face, or where a neighbour has filled the site, none of which is sought here, and nor is any barrier.", "known_errors": ["Our check against measurements, mostly quoted ones, had only lone atoms in pure metals, with no halogen and only two on a lattice site. It added the interstitials' zero-point energies. For the deepest H's energy against the enthalpy of solution in the bulk, in 14 cases (H), rev-vdW-DF2 was off by a mean 0.11 eV (24% of their mean size), and by 21% in the changes between them, which met our mark. The first figure is 42% in RPBE, 52% in BEEF-vdW and 23% in r²SCAN+rVV10. For the face's state against the deepest, beside the enthalpy of segregation, in 15 cases (C, S, Si and H), rev-vdW-DF2 was off by a mean 0.29 eV (23% of their mean size), and by 56% in the changes between them, which missed our mark. The first figure is 25% in RPBE, 25% in BEEF-vdW and 30% in r²SCAN+rVV10. Those on a lattice site were off by 0.70 eV (50%) and 0.75 eV (79%), against measurements that we had marked beforehand as weak.", "In random samples, the differences between a case's states and tops moved by a mean 0.01 eV (1% of their mean size) and at most 0.10 eV, in 174 cases, with two more k-points each way in rev-vdW-DF2. Lone atoms' formation energies then moved by a mean 0.01 eV (1% of their mean size) and at most 0.14 eV, in 171 cases. The Bader charges' grid wasn't tested.", "Our DFT code, a second code with its own datasets, differed on the energies between states and tops by a mean 0.02 eV (1% of their mean size) and at most 0.14 eV, in 122 cases, and in r²SCAN+rVV10 by a mean 0.02 eV (1% of their mean size) and at most 0.15 eV, in 122 cases. It didn't repeat the formation energies.", "On lattice sites, a larger slab moved those differences in rev-vdW-DF2 by a mean 0.11 eV (13% of their mean size) and at most 0.53 eV, in 18 cases, and the formation energies by a mean 0.09 eV (5% of their mean size) and at most 0.59 eV, in 20 cases.", "Between the atoms, a larger slab moved those differences in rev-vdW-DF2 by a mean 0.08 eV (4% of their mean size) and at most 0.37 eV, in 9 cases, and the formation energies by a mean 0.05 eV (4% of their mean size) and at most 0.20 eV, in 9 cases.", "With three times the starts, on the same potential, 1 of 119 states and 1 of 15 tops were new or over 0.05 eV lower."], "sites": [{"site_under_the_outermost_atoms_Å": 1.4, "the_guest_lies": "in the site", "formation_energy_eV": {"rev-vdW-DF2": 1.91, "RPBE": 1.82, "BEEF-vdW": 1.87, "r²SCAN+rVV10": 2.1, "range": "0.28 eV, 15% of their mean size", "signs": "agree"}, "energy_over_that_at_4.3_Å_eV": {"rev-vdW-DF2": -0.32, "RPBE": -0.31, "BEEF-vdW": -0.32, "r²SCAN+rVV10": -0.25, "range": "0.07 eV, 23% of their mean size", "signs": "agree"}, "in_rev-vdW-DF2": {"move_off_the_site_Å": 0.26, "height_over_the_clean_face's_outermost_atoms_Å": -1.52, "nearest_neighbours_Å": {"Al": [2.49, 2.57, 2.58, 2.61, 2.62, 2.62, 2.64, 2.65], "Ni": [2.56, 2.58, 2.58]}, "bader_charge_e": -1.51, "largest_move_of_a_film_atom_Å": 0.3, "it_and_its_neighbours_Å": "Si 0.00 0.00 -1.52; Al 2.06 0.00 -2.92; Ni -0.16 0.00 -4.07; Al -0.27 2.18 -2.86; Al -0.27 -2.18 -2.86; Ni 1.71 -1.92 -1.38; Ni 1.72 1.92 -1.38; Al 1.88 0.00 0.29; Al -0.25 2.00 0.16; Al -0.26 -2.00 0.16; Al -2.12 0.00 0.06; Al -2.31 0.00 -2.82"}}, {"site_under_the_outermost_atoms_Å": 4.3, "the_guest_lies": "in the site", "formation_energy_eV": {"rev-vdW-DF2": 2.23, "RPBE": 2.12, "BEEF-vdW": 2.19, "r²SCAN+rVV10": 2.34, "range": "0.22 eV, 10% of their mean size", "signs": "agree"}, "in_rev-vdW-DF2": {"move_off_the_site_Å": 0.21, "height_over_the_clean_face's_outermost_atoms_Å": -4.1, "nearest_neighbours_Å": {"Ni": [2.41, 2.85, 2.85, 2.85, 2.85], "Al": [2.6, 2.61, 2.61, 2.61, 2.63, 2.63, 2.63, 2.63]}, "bader_charge_e": -1.34, "largest_move_of_a_film_atom_Å": 0.32, "it_and_its_neighbours_Å": "Si 0.00 0.00 -4.10; Ni 0.00 0.00 -1.69; Al -2.21 0.00 -2.73; Al 0.00 2.21 -2.73; Al 0.00 -2.22 -2.73; Al 2.22 0.00 -2.73; Al -2.05 0.00 -5.74; Al 0.00 2.05 -5.74; Al 0.00 -2.05 -5.74; Al 2.05 0.00 -5.74; Ni -2.01 2.01 -4.25; Ni -2.01 -2.02 -4.25; Ni 2.02 2.01 -4.25; Ni 2.02 -2.02 -4.25"}}], "doubts": ["Some of these results are doubtful; see the notes after them."], "notes_on_the_results": {"doubts": ["The clean slab may be a magnet, as its test with spin gave no usable energy.", "The state at 1.4 Å isn't the lowest that was found. A structure with the guest over 2.4 Å from the site lies 1.71 eV lower, in rev-vdW-DF2 on the structures' mesh, and such structures weren't sought for themselves."]}, "run_times": ["rev-vdW-DF2 single points on a crystal at several volumes in VASP, 3 runs (1 to 2 atoms): 356 to 395 s each on 16 vCPUs (AMD EPYC).", "RPBE single points on a crystal at several volumes in VASP, 3 runs (1 to 2 atoms): 23 to 41 s each on 16 vCPUs (AMD EPYC).", "BEEF-vdW single points on a crystal at several volumes in VASP, 3 runs (1 to 2 atoms): 380 to 395 s each on 16 vCPUs (AMD EPYC).", "r²SCAN+rVV10 single points on a crystal at several volumes in VASP, 3 runs (1 to 2 atoms): 86 to 367 s each on 16 vCPUs (AMD EPYC).", "a search with the learned potential PET-MAD, 3 runs (72 atoms): 48 to 59 s each on 16 vCPUs (Intel Xeon).", "rev-vdW-DF2 relaxation of a slab in VASP, with the learned potential PET-MAD choosing the steps, 6 runs (72 atoms): 341 to 781 s each on 16 vCPUs (AMD EPYC, Intel Xeon).", "rev-vdW-DF2 single point on a slab in VASP, with Bader's charges by critic2, 3 runs (72 atoms): 466 to 521 s each on 16 vCPUs (AMD EPYC, Intel Xeon).", "RPBE, BEEF-vdW and r²SCAN+rVV10 single points on a slab in VASP, 3 runs (72 atoms): 1,950 to 2,659 s each on 16 vCPUs (AMD EPYC, Intel Xeon).", "rev-vdW-DF2 test for spin in VASP, 3 runs (72 atoms): 4,216 to 5,641 s each on 16 vCPUs (AMD EPYC, Intel Xeon)."]}